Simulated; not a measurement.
{"formula": "Ta2AuC", "space_group": "P6_3/mmc", "property": "Mössbauer parameters", "of": {"nucleus": "197Au"}, "method": {"name": "r²SCAN", "program": "dft", "known_error": "Those of linear gold(I) were 11 to 38% too small, and those of square-planar gold(III) up to 1.9 mm/s off, most of all where the measured one is near zero."}, "notes": ["Spin–orbit coupling is left out, which can move the gradients at and beside Ta and Au. In our tests it moved some heavy elements' by next to nothing, and Bi's in Bi₂Se₃ by over half.", "The line was fitted to shifts from −1.47 to +2.45 mm/s, so one outside that range may be further off."], "values": {"sites": {"Au": {"isomer_shift_mm_per_s": null, "quadrupole_splitting_mm_per_s": -4.51, "Vzz_1e21_V_per_m2": -42.6, "asymmetry": 0, "Vzz_axis": "along c"}}}, "structure": {"cell": {"a": 3.14, "c": 13.8}, "sites": [["Ta", "4f", "1/3", "2/3", 0.5867], ["Au", "2c", "1/3", "2/3", 0.25], ["C", "2a", 0, 0, 0]], "relaxed_in": "r²SCAN", "starting_structure": "a calculated one, made by putting other elements into a structure from the Materials Project or the Crystallography Open Database and relaxing it with the learned potential PET-OMat"}, "ground_state": {"method": "r²SCAN", "program": "dft", "energy_above_hull_meV_per_atom": 33, "magnetic_order": "none"}, "notes_on_the_results": {"notes": ["The parameters are for atoms at rest. Velocities are for the γ ray of 77.3 keV. The splitting has the sign of eQVzz, for the ground level's tabulated quadrupole moment Q of +547 mb (Stone, IAEA, INDC(NDS)-0833, 2021).", "At Au the isomer shift comes out as +4.22 mm/s.", "By Löwdin's projections in the DFT code, Au's d orbitals hold 9.54 electrons, and dxy + dx²−y² − (dxz + dyz)/2 − dz² is +0.10, with z along the axis of Vzz. These counts move charge from anions to cations, so they compare only between sites with like neighbours, and to about 0.03 electron. A positive imbalance makes Vzz more positive, but uneven p orbitals, which aren't counted, often outweigh it.", "The isomer shift is against a source in Pt, from the density at the nucleus by a straight line that is fitted to the measured shifts of 12 sites. It misses those by nearly a fifth of their range, so the shift isn't given as a value."]}, "run_times": {"this_property": ["r²SCAN single point with electric field gradients (8 atoms, 4,056 k-points): 2.7 min on 4 vCPUs (Intel Xeon).", "r²SCAN single point with electric field gradients on a coarser k-mesh as a check (8 atoms, 2,000 k-points): 30 s on 4 vCPUs (Intel Xeon).", "r²SCAN single point (8 atoms, 1,024 k-points): 9 s on 4 vCPUs (AMD EPYC).", "Together these used 13 vCPU-minutes."]}}